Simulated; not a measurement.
{"formula": "LaInSn2", "space_group": "P4/mmm", "property": "orbital make-up of the electronic states", "method": {"name": "r²SCAN, with Löwdin's projections of the states", "program": "our DFT code", "known_error": "In our tests on 61 crystals, our DFT code and VASP agreed within 0.05 eV on a centre and 1 point on a share nine times in ten, but another choice of orbitals often changes a share by 10 to 60% of itself, and typically moves a centre by 0.1 eV, or by 0.3 for an early metal's d and 0.7 for a metal's p."}, "notes": ["Our DFT code projects the states on free atoms' orbitals, made orthogonal by Löwdin's method, and our own script averages over energy, so counts and shares are approximate.", "A shell's centre is the mean energy of the middle 80% of its filled states, over all its element's atoms, and its marks are the means around their 10% and 90% points. Its count includes its share of the bonds, so a formally empty shell has one too.", "Energies are from the Fermi level, and states are counted down to −12 eV, or −17 for La 5d, In 5s, In 5p, Sn 5s and Sn 5p. A shell may have gaps between its marks, so its centre is a mean and needn't be a level. Weight in a distant band can pull a mark far out, and the centre too.", "Densities of states are of both spins, and are converged to about 5%, except beside narrow peaks and in dips. Those at the Fermi level are averaged over about 0.1 eV, so beside a steep edge they take in its tail.", "The rest of the states lies in shells that aren't named, such as most elements' outer s, or in no orbital, as between the atoms. Most metals' empty p shells aren't projected on, so their neighbours' counts and shares take in part of that weight.", "The d shell of La is wide enough to take in part of the neighbours' states, so its weight in the filled states and at the Fermi level can be too high.", "The f shell of La is empty in the free atom, so its count is mixed in from other states, and its weight in the filled states and at the Fermi level depends much on the projection.", "These states are calculated without spin–orbit coupling, which would split In 5p and Sn 5p."], "values": {"filled_shells": {"La 5d": {"electrons_per_atom": 2.4, "centre_eV": -2.59, "lower_mark_eV": -6.9, "upper_mark_eV": -0.5}, "La 4f": {"electrons_per_atom": 0.2, "centre_eV": -1.15, "lower_mark_eV": -4.1, "upper_mark_eV": -0.1}, "In 5s": {"electrons_per_atom": 1.3, "centre_eV": -4.99, "lower_mark_eV": -7.9, "upper_mark_eV": -1.3}, "In 5p": {"electrons_per_atom": 1.7, "centre_eV": -2.95, "lower_mark_eV": -8.1, "upper_mark_eV": -0.5}, "Sn 5s": {"electrons_per_atom": 1.5, "centre_eV": -6.98, "lower_mark_eV": -9.0, "upper_mark_eV": -2.8}, "Sn 5p": {"electrons_per_atom": 2.4, "centre_eV": -2.54, "lower_mark_eV": -6.4, "upper_mark_eV": -0.6}}, "states_at_the_fermi_level_per_eV_per_atom": 0.46, "mean_states_per_eV_per_atom_in_ranges_from_the_fermi_level": {"−1.5 to 0 eV": 0.51, "−0.3 to 0 eV": 0.46, "0 to 0.3 eV": 0.39, "0 to 1.5 eV": 0.57}, "shares_at_the_fermi_level_percent": {"Sn 5p": 43, "La 5d": 21, "In 5p": 12, "La 4f": 8, "In 5s": 7, "Sn 5s": 5, "the rest": 4}, "states_at_the_fermi_level_per_eV_per_atom_of_its_element": {"La 5d": 0.38, "La 4f": 0.15, "In 5s": 0.14, "In 5p": 0.22, "Sn 5s": 0.047, "Sn 5p": 0.39}}, "structure": {"cell": {"a": 4.807, "c": 4.751}, "sites": [["La", "1a", 0, 0, 0], ["In", "1c", 0.5, 0.5, 0], ["Sn", "2e", 0, 0.5, 0.5]], "relaxed_in": "r²SCAN", "starting_structure": "a calculated one from the Open Quantum Materials Database"}, "ground_state": {"method": "r²SCAN", "program": "our DFT code", "energy_above_hull_meV_per_atom": 0, "magnetic_order": "none"}, "notes_on_the_results": {"notes": ["Within 1.5 eV of the Fermi level the density of states, per eV and atom and averaged over about 0.1 eV, is highest (0.79) at +1.10 eV. Within 1.5 eV of the Fermi level it is lowest (0.33) at −0.80 eV."]}, "run_times": {"this_property": ["Our DFT code, r²SCAN single point with density of states (4 atoms, 8×8×8 k-mesh, 14×14×14 k-mesh for the density of states): 30 s on 4 vCPUs (AMD EPYC)."]}}